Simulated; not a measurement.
{"formula": "YScRh", "space_group": "P-62m", "property": "relaxed structure and formation energy", "method": {"name": "r²SCAN", "program": "dft", "known_error": "On alloys and other crystals with few anions or none in our tests, it missed measured formation enthalpies by 0.05 eV per atom and volumes by 1.5% on average. Its competing phases and elements may have used any of our builds. Put on one zero, their energies agreed within 0.13 meV per atom in nine of ten, but about one magnetic run in fifty ended in another state."}, "notes": ["A learned potential took the relaxation's first steps, and DFT finished it. No distortion of lower symmetry was looked for, except any that an order of spins or orbitals brings, so the crystal may be unstable against one.", "The hull is built from a list of measured and predicted phases of these elements, in the same method. Most of those were relaxed by a learned potential and then loosely by DFT, which in a few left the potential's cell as it was.", "In our tests the cohesive energies of 22 transition metals missed by 0.4 eV per atom on average, and a compound carries its elements' errors in proportion.", "The states at the Fermi level are averaged over about 0.1 eV.", "A label such as Rh1 counts that element's sites, in the structure's order.", "The formation energy is relative to hcp Y (ferromagnetic in r²SCAN, unlike the real metal; the moments lower that metal by about 40 meV per Y atom), hcp Sc (ferromagnetic in r²SCAN, unlike the real metal; the moments lower that metal by about 40 meV per Sc atom) and fcc Rh."], "values": {"formation_energy_eV_per_atom": -0.677, "energy_above_hull_meV_per_atom": 43, "cohesive_energy_eV_per_atom": 5.21, "band_gap_eV": 0.0, "states_at_fermi_level_per_eV_per_atom": 1.28, "unenhanced_sommerfeld_coefficient_mJ_per_K2_per_mol_of_atoms": 3.02, "density_g_per_cm3": 5.97, "volume_Å3_per_atom": 21.95, "magnetic_order": "none", "dimensions_of_bonding": 3, "is_polar": false, "nearest_neighbours_Å": {"Sc–Rh": 2.65, "Y–Rh": 2.89}, "neighbours": {"Y": "5 Rh (1 at 2.89 and 4 at 3.13 Å), 6 Sc (2 at 3.27 and 4 at 3.42 Å) and 4 Y at 3.68 Å", "Sc": "4 Rh (2 at 2.65 and 2 at 2.94 Å), 2 Sc at 3.15 Å and 6 Y (2 at 3.27 and 4 at 3.42 Å) [distorted cuboctahedron]", "Rh1": "3 Y at 2.89 Å and 6 Sc at 2.94 Å", "Rh2": "3 Sc at 2.65 Å and 6 Y at 3.13 Å"}, "lowest_mixture_of_other_formulas": [{"formula": "ScRh", "space_group": "Pm-3m", "share_of_atoms": 0.667, "formation_energy_eV_per_atom": -1.075, "structure_is_from": "the Materials Project"}, {"formula": "Y", "share_of_atoms": 0.333}], "energy_above_that_mixture_meV_per_atom": 39}, "structure": {"cell": {"a": 7.036, "c": 4.608}, "sites": [["Y", "3f", 0.4108, 0, 0], ["Sc", "3g", 0.7415, 0, 0.5], ["Rh", "1a", 0, 0, 0], ["Rh", "2d", "1/3", "2/3", 0.5]], "relaxed_in": "r²SCAN", "before_relaxation": {"source": "a calculated one from the Alexandria database", "space_group": "P-62m", "cell": {"a": 7.122, "c": 4.527}, "sites": [["Y", "3f", 0.4116, 0, 0], ["Sc", "3g", 0.7438, 0, 0.5], ["Rh", "1a", 0, 0, 0], ["Rh", "2d", "1/3", "2/3", 0.5]]}}, "notes_on_the_results": {"notes": ["The crystal lies 43 meV per atom above another structure of this formula, one built by analogy with a form of TbRhSb, in space group Pnma. That structure has a formation energy of −0.720 eV per atom and 22.1 Å³ per atom, and is listed with 12 atoms in its primitive cell. On its own mesh of k-points, that structure's gap is zero in r²SCAN.", "The relaxed crystal is itself among the listed phases, one from Alexandria.", "No lower state came from starting with parallel or opposed spins."]}, "run_times": {"relaxation_and_ground_state": ["The learned potential PET-MAD, first guess at the structure, which DFT may not use (9 atoms): 13 s on 4 vCPUs (AMD EPYC).", "r²SCAN single point, 15 runs: from 13 s (9 atoms, 200 k-points, light settings) to 75 s (9 atoms, 200 k-points, spin-polarised, light settings) on 4 vCPUs (Intel Xeon), summing to 9.8 min.", "r²SCAN single point, 3 runs (18 atoms, 144 k-points, spin-polarised, light settings): 55 to 68 s each on 16 vCPUs (Intel Xeon), summing to 3.0 min.", "r²SCAN relaxation (9 atoms, 243 k-points, 6 steps): 31 s on 4 vCPUs (Intel Xeon).", "r²SCAN single point with band energies (9 atoms, 324 k-points, bands at 120 k-points): 14 s on 16 vCPUs (Intel Xeon).", "Together these used 94 vCPU-minutes."]}}